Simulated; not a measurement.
{"formula": "Cs3NaMnCl6", "space_group": "R-3c", "property": "magnetic ground state among collinear orders", "method": {"name": "r²SCAN+U+rVV10 (U = 1.7 eV on Mn)", "program": "dft", "known_error": "On oxides and halides with a U in our tests, it told rightly whether a magnet has a net moment or is an antiferromagnet in 158 of 184, missed measured ordered moments by 0.3 μB on average, and gave an order to 10 of 11 that really have none. Its competing phases and elements may have used any of our builds. Put on one zero, their energies agreed within 0.13 meV per atom in nine of ten, but about one magnetic run in fifty ended in another state."}, "notes": ["The moments are spins alone, and a site's is that within a sphere whose radius is about 0.4 of its atom's shortest bond.", "In our tests on five chlorides and bromides, the gap in r²SCAN with a U was up to 1.5 eV too narrow."], "caution": "Some of these results are doubtful; see the notes after them.", "structure": {"cell": {"a": 12.96, "c": 14.111}, "sites": [["Cs", "18e", 0.3755, 0, 0.25], ["Na", "6a", 0, 0, 0.25], ["Mn", "6b", 0, 0, 0], ["Cl", "36f", 0.0232, 0.1672, 0.389]], "relaxed_in": "r²SCAN+U+rVV10 (U = 1.7 eV on Mn)", "starting_structure": "a guess, made by putting other elements into another crystal's structure, and relaxing or resizing it with learned potentials"}, "values": {"magnetic_order": "antiferromagnetic", "kind_of_order_is_decided_in_this_method": false, "net_moment_μB_per_formula_unit": 0.0, "site_moments_μB": {"Mn": [4.51, -4.51]}, "list_of_orders": [{"order": "spins opposed in all of the Mn–Mn pairs at 7.06 Å and 1/3 at 7.84 Å", "energy_meV_per_magnetic_atom": -0.2}, {"order": "the ground state's order (spins opposed in all of the Mn–Mn pairs at 7.06 Å and all at 7.84 Å)", "energy_meV_per_magnetic_atom": -0.1}, {"order": "spins opposed in half of the Mn–Mn pairs at 7.06 Å and half at 7.84 Å", "energy_meV_per_magnetic_atom": -0.1}, {"order": "spins opposed in none of the Mn–Mn pairs at 7.06 Å and 2/3 at 7.84 Å", "energy_meV_per_magnetic_atom": -0.1}, {"order": "parallel spins", "energy_meV_per_magnetic_atom": 0}]}, "ground_state": {"method": "r²SCAN+U+rVV10", "program": "dft", "energy_above_hull_meV_per_atom": 4}, "notes_on_the_results": {"notes": ["By their coarse meshes of k-points, the list's energies can be several meV off.", "The magnetic order is undecided, since the lowest states are too close to rank with confidence. One of them has a net moment of 5.0 μB per formula unit, and the values are for another. Spins are opposed in all of the Mn–Mn pairs at 7.06 Å and in all at 7.84 Å. The spins form alternating (101) layers, 4.4 Å apart. With its spins parallel, the net moment is 5.00 μB per formula unit, which counts the spin outside the spheres too. The spins lie 7.1 Å or more apart and hardly couple, so they would be paramagnetic at all but the lowest temperatures.", "This is the lowest state found from five collinear starts. The list's distances and energies, per Mn, are from rougher runs with fewer k-points, on the structure relaxed from parallel spins. With the full k-points, and relaxed only where that promised a gain, this state lies 0.2 meV per Mn below parallel spins. Relaxing this order promised next to no gain, so its structure is the one to which the parallel start relaxed. The gap depends on the order: in r²SCAN+U+rVV10 and on the same k-points, another state, with a net moment of 5.0 μB per formula unit, has a gap that is 0.15 eV narrower."]}}